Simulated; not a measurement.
{"formula": "BaZn3In2O7", "space_group": "P6_3mc", "property": "band gap", "method": {"name": "HSE06, without phonons or spin–orbit coupling, but for the values that name the coupling", "program": "dft", "known_error": "In our tests on 31 oxides and halides of Zn, Cd, Ga, In, Ge, Sn or Sb, HSE06's gap was nearly always narrower than the measured one, by 0.55 eV on average."}, "values": {"band_gap_eV": 2.67, "gap_type": "direct", "valence_top_at": "Γ", "conduction_bottom_at": "Γ", "least_direct_gap_eV": 2.67, "band_gap_with_spin_orbit_eV": 2.66}, "structure": {"cell": {"a": 6.354, "c": 10.337}, "sites": [["Ba", "2b", "1/3", "2/3", 0], ["Zn", "6c", 0.1766, 0.8234, 0.3407], ["In", "2a", 0, 0, 0.0982], ["In", "2b", "1/3", "2/3", 0.6567], ["O", "2a", 0, 0, 0.2985], ["O", "6c", 0.1744, 0.8256, 0.5313], ["O", "6c", 0.4921, 0.5079, 0.7824]], "relaxed_in": "r²SCAN", "starting_structure": "a calculated one from the Open Quantum Materials Database"}, "ground_state": {"method": "r²SCAN", "program": "dft", "energy_above_hull_meV_per_atom": 28, "band_gap_eV": 1.55, "magnetic_order": "none"}, "notes_on_the_results": {"notes": ["The gap with spin–orbit coupling is HSE06's, less the 0.01 eV that the coupling takes from the gap in r²SCAN on this structure."]}, "run_times": {"this_property": ["HSE06 single point with band energies (26 atoms, 48 k-points, bands at 4 k-points): 71 s on 16 vCPUs (AMD EPYC).", "r²SCAN+SOC single point with band energies (26 atoms, 48 k-points, with a search for the band edges over many further k-points): 75 s on 16 vCPUs (AMD EPYC).", "Together these used 39 vCPU-minutes.", "Of these, the runs added for a study of the band edges with spin–orbit coupling (methods run: r²SCAN+SOC) used 20 vCPU-minutes.", "A calculation may also rest on runs that weren't added for it."]}}